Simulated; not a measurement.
{"formula": "LaFeN3", "space_group": "C2/m", "property": "electric field gradients and quadrupole couplings", "method": {"name": "r²SCAN", "program": "dft", "known_error": "In our tests on 74 crystals, none a known magnet or with a U, 83 quadrupole couplings lay typically 10% from the measured ones, but small ones can be far off, and in four salts with nearly degenerate d orbitals Fe's Mössbauer splittings were mostly 1.6 to 3 times too large."}, "notes": ["The gradients are for atoms at rest. Vzz is the tensor's principal value of largest size. A coupling is the size of eQVzz/h, for the isotope's tabulated quadrupole moment Q (Stone, IAEA, INDC(NDS)-0833, 2021). A site's number counts its element's sites in the structure's order.", "The gradients are those of the magnetic state, whose order, uneven filling of the orbitals or slight distortion can give a site a gradient or an asymmetry that the structure's symmetry forbids. Where it makes a site's atoms differ, the largest is given. An NQR line leaves out the hyperfine field of that order, which would split it.", "The remaining notes are on the crystal's structure and ground state.", "r²SCAN can choose the wrong magnetic order, or give one to a crystal that really has none."], "caution": "Some of these results are doubtful; see the notes after them.", "structure": {"cell": {"a": 10.929, "b": 4.007, "c": 7.457, "beta": 102.24}, "sites": [["La", "4i", 0.1747, 0, 0.2867], ["Fe", "4i", 0.4592, 0, 0.3449], ["N", "4i", 0.3491, 0, 0.9558], ["N", "4i", 0.3709, 0, 0.5324], ["N", "4i", 0.3938, 0, 0.116]], "relaxed_in": "r²SCAN", "starting_structure": "a calculated one from the Alexandria database"}, "values": {"sites": {"La": {"Vzz_1e21_V_per_m2": 10.2, "asymmetry": 0.85, "isotope": "139La", "quadrupole_coupling_size_MHz": 50.8, "highest_NQR_line_MHz": 10.0}, "Fe": {"Vzz_1e21_V_per_m2": -9.06, "asymmetry": 0.75}, "N1": {"Vzz_1e21_V_per_m2": 0.162, "asymmetry": 0.18, "Vzz_axis": "at 46° to its shortest bond (to N)", "isotope": "14N", "quadrupole_coupling_size_MHz": 0.08, "highest_NQR_line_MHz": 0.064}, "N2": {"Vzz_1e21_V_per_m2": 1.09, "asymmetry": 0.66, "Vzz_axis": "at 50° to its shortest bond (to Fe)", "isotope": "14N", "quadrupole_coupling_size_MHz": 0.538, "highest_NQR_line_MHz": 0.492}, "N3": {"Vzz_1e21_V_per_m2": -3.36, "asymmetry": 0.09, "Vzz_axis": "towards a neighbouring N", "isotope": "14N", "quadrupole_coupling_size_MHz": 1.66, "highest_NQR_line_MHz": 1.28}}}, "ground_state": {"method": "r²SCAN", "program": "dft", "energy_above_hull_meV_per_atom": 203, "magnetic_order": "antiferromagnetic"}, "notes_on_the_results": {"notes": ["By Löwdin's projections, N1's p orbital along the axis of Vzz holds 1.24 electrons, and the two across it 1.28 each on average; N2's p orbital along the axis of Vzz holds 1.37 electrons, and the two across it 1.44 each on average; N3's p orbital along the axis of Vzz holds 1.26 electrons, and the two across it 1.25 each on average. These counts move charge from anions to cations, so they compare only between sites with like neighbours, and to about 0.03 electron. In our tests an imbalance of under 0.2 electron followed the gradient poorly.", "Where the asymmetry is near 1, Vzz's sign and axis say little.", "The remaining notes are on the crystal's structure and ground state.", "Another structure of this formula, one built by analogy with a form of LaMnN₃, in space group C2/m too but with its atoms arranged differently, lies 38 meV per atom below the crystal.", "Without a U, the gap in r²SCAN of a compound with moments on an open d shell can be several times too narrow."]}, "run_times": {"this_property": ["r²SCAN single point with electric field gradients (20 atoms, 140 k-points, spin-polarised): 42 s on 16 vCPUs (AMD EPYC).", "r²SCAN single point (20 atoms, 140 k-points, spin-polarised): 62 s on 16 vCPUs (AMD EPYC).", "Together these used 28 vCPU-minutes."]}}